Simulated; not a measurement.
{"formula": "ZnMn2S4", "space_group": "Fd-3m", "property": "surface energy and work function", "of": {"face": "(1 0 0)", "terminations": ["Zn, with Mn2S2 at 1.22 Å beneath it as cut", "Mn2S2, with 2 S at 0.12 Å beneath it as cut"]}, "method": {"name": "r²SCAN on a slab", "program": "dft", "known_error": "In our r²SCAN tests on four faces of Fe and Ni, work functions were 0.25 to 1.0 eV too low, and Fe's mean surface energy matched measurement; other magnets' are untested."}, "notes": ["The slab was started in the crystal's magnetic order, and no other was tried at the face.", "The surface stress is rough: in our test on one face of a metal, it went from 0.8 to 1.9 N/m with the mesh and the thickness.", "The moments are sizes, for each element's outermost atoms, however deep those lie. Each is within a sphere whose radius is about 0.4 of its atom's shortest bond, so a change in that bond at the face changes the value by that alone.", "The cut breaks 7.8 Mn–S (2.45 Å) and 3.9 Zn–S (2.33 Å) bonds per nm², for the two new faces together.", "The slab's two sides differ, so its energy and stress are their means, and any pair of numbers is in the order of the terminations.", "The slab is bare and stoichiometric. A learned potential (PET-OMat) chose its cut and starting positions, from which r²SCAN relaxed it, with its middle held. A reconstruction may have been missed, and no other thickness was tried.", "The remaining notes are on the crystal's structure and ground state.", "Without a U, r²SCAN can turn an insulating sulfide or selenide with moments into a metal, as r²SCAN did GaV₄S₈ in our tests, though most such metals had no gap in HSE06 either.", "r²SCAN can give a metal moments that are too large, or that the real one lacks, and can choose the wrong order."], "caution": "Some of these results are doubtful; see the notes after them.", "structure": {"origin_choice": 2, "cell": {"a": 10.114}, "sites": [["Zn", "8a", 0.125, 0.125, 0.125], ["Mn", "16d", 0.5, 0.5, 0.5], ["S", "32e", 0.2579, 0.2579, 0.2579]], "relaxed_in": "r²SCAN", "starting_structure": "a calculated one from the Materials Project", "slab": {"atoms": 42, "thickness_A": 15.2, "surface_cell": {"a": 7.15, "b": 7.15, "gamma": 90.0}}}, "values": {"mean_surface_energy_J_per_m2": 0.45, "work_function_eV": [5.8, 5.6], "mean_tensile_surface_stress_averaged_over_directions_N_per_m": 2.0, "outer_atoms_move_out_from_slab_middle_A": [{"Zn": -1.65}, {"Mn": -0.25, "S": 0.03}], "moment_within_spheres_of_topmost_atoms_μB": [{"Mn": 3.7}, {"Mn": 3.68}], "their_moment_within_spheres_in_the_crystal_μB": [{"Mn": 3.83}, {"Mn": 3.83}]}, "ground_state": {"method": "r²SCAN", "program": "dft", "energy_above_hull_meV_per_atom": 39, "magnetic_order": "ferromagnetic"}, "notes_on_the_results": {"notes": ["Relaxing forms new Zn–S bonds of 2.49 Å in place of severed ones.", "It moves Zn atoms by up to 1.6 Å, so the values are of a face that has rearranged, and may no longer end as it was cut.", "The remaining notes are on the crystal's structure and ground state.", "The Mn ions lie on a symmetry axis and, by a rough count from the net moment, may have their d level partly filled, and no run started from a Jahn–Teller distortion that alternates from ion to ion. So r²SCAN could have missed a gap that needs such a distortion, or an order of the orbitals or charges."]}, "run_times": {"this_property": ["The learned potential PET-OMat, first guess at the structure, which DFT may not use (14 atoms): 11 s on 4 vCPUs (Intel Xeon).", "The learned potential PET-OMat, screening and relaxations of candidate slabs, 4 runs: from 86 s (at most 96 atoms, 1 face) to 4.3 min (at most 96 atoms, 7 faces) on 16 vCPUs (AMD EPYC), summing to 10 min.", "r²SCAN relaxation in a fixed cell, 5 runs (spin-polarised, cell with vacuum): from 52 s (28 atoms, 36 k-points, 5 steps) to 2.8 min (42 atoms, 24 k-points, 5 steps) on 16 vCPUs (AMD EPYC), summing to 9.6 min.", "r²SCAN single point, 9 runs (spin-polarised): from 33 s (28 atoms, 64 k-points, cell with vacuum) to 3.3 min (28 atoms, 480 k-points) on 16 vCPUs (AMD EPYC), summing to 16 min.", "Together these used 9.5 vCPU-hours.", "These runs were for 5 cuts of its faces together."]}}